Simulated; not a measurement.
{"formula": "LaPtCuAl5", "space_group": "Imm2", "property": "relaxed structure and formation energy", "method": {"name": "r²SCAN", "program": "dft", "known_error": "On alloys and other crystals with few anions or none in our tests, it missed measured formation enthalpies by 0.05 eV per atom and volumes by 1.5% on average. Its competing phases and elements may have used any of our builds. Put on one zero, their energies agreed within 0.13 meV per atom in nine of ten, but about one magnetic run in fifty ended in another state."}, "notes": ["A learned potential took the relaxation's first steps, and DFT finished it. No distortion of lower symmetry was looked for, except any that an order of spins or orbitals brings, so the crystal may be unstable against one.", "The values with spin–orbit coupling rest on a further run, with no atom moved. All the others leave it out.", "The hull is built from a list of measured and predicted phases of these elements, in the same method. Most of those were relaxed by a learned potential and then loosely by DFT, which in a few left the potential's cell as it was.", "In our tests the cohesive energies of 22 transition metals missed by 0.4 eV per atom on average, and a compound carries its elements' errors in proportion.", "The states at the Fermi level are averaged over about 0.1 eV.", "A label such as Al1 counts that element's sites, in the structure's order.", "The formation energy is relative to double hcp La, fcc Pt, fcc Cu and fcc Al.", "Our list of phases has no other structure of this formula, so none was compared."], "structure": {"cell": {"a": 4.098, "b": 7.202, "c": 9.815}, "sites": [["La", "2a", 0, 0, 0], ["Pt", "2b", 0, 0.5, 0.2338], ["Cu", "2b", 0, 0.5, 0.7494], ["Al", "2b", 0, 0.5, 0.9883], ["Al", "4d", 0, 0.1873, 0.3434], ["Al", "4d", 0, 0.1883, 0.6486]], "relaxed_in": "r²SCAN", "before_relaxation": {"source": "a calculated one from the Open Quantum Materials Database", "space_group": "Imm2", "cell": {"a": 4.11, "b": 7.244, "c": 9.868}, "sites": [["La", "2a", 0, 0, 0], ["Pt", "2b", 0, 0.5, 0.2347], ["Cu", "2b", 0, 0.5, 0.748], ["Al", "2b", 0, 0.5, 0.9879], ["Al", "4d", 0, 0.1881, 0.3454], ["Al", "4d", 0, 0.1895, 0.6471]]}}, "values": {"formation_energy_eV_per_atom": -0.695, "energy_above_hull_meV_per_atom": 18, "cohesive_energy_eV_per_atom": 4.63, "band_gap_eV": 0.0, "states_at_fermi_level_per_eV_per_atom": 0.31, "unenhanced_sommerfeld_coefficient_mJ_per_K2_per_mol_of_atoms": 0.73, "density_g_per_cm3": 6.1, "volume_Å3_per_atom": 18.1, "magnetic_order": "none", "formation_energy_with_spin_orbit_eV_per_atom": -0.691, "band_gap_with_spin_orbit_eV": 0.0, "states_at_fermi_level_with_spin_orbit_per_eV_per_atom": 0.31, "dimensions_of_bonding": 3, "is_polar": true, "nearest_neighbours_Å": {"Cu–Al": 2.34, "Pt–Al": 2.41, "La–Cu": 3.19}, "neighbours": {"La": "2 Cu at 3.19 Å, 2 Pt at 3.32 Å and 14 Al at 3.37 to 3.71 Å", "Pt": "7 Al (1 at 2.41, 2 at 2.50 and 4 at 2.60 Å) and 2 La at 3.32 Å", "Cu": "7 Al (1 at 2.34, 2 at 2.45 and 4 at 2.62 Å) and 2 La at 3.19 Å", "Al1": "1 Cu at 2.34 Å, 1 Pt at 2.41 Å (Cu–Al–Pt 180°), 8 Al (4 at 2.84 and 4 at 2.92 Å) and 2 La at 3.60 Å", "Al2": "1 Pt at 2.50 Å, 2 Cu at 2.62 Å, 6 Al at 2.70 to 3.00 Å and 3 La (2 at 3.41 and 1 at 3.63 Å)", "Al3": "1 Cu at 2.45 Å, 2 Pt at 2.60 Å, 6 Al at 2.71 to 3.00 Å and 3 La (2 at 3.37 and 1 at 3.71 Å)"}, "lowest_mixture_of_other_formulas": [{"formula": "La4Pt9Al24", "space_group": "P-1", "share_of_atoms": 0.514, "formation_energy_eV_per_atom": -0.968, "structure_is_by_analogy": true}, {"formula": "LaCu2Al5", "space_group": "Immm", "share_of_atoms": 0.306, "formation_energy_eV_per_atom": -0.417, "structure_is_from": "Alexandria"}, {"formula": "LaCuAl3", "space_group": "I4mm", "share_of_atoms": 0.139, "formation_energy_eV_per_atom": -0.513, "structure_is_from": "the Materials Project"}, {"formula": "LaCu6Al5", "space_group": "Fddd", "share_of_atoms": 0.042, "formation_energy_eV_per_atom": -0.406, "structure_is_by_analogy": true}], "energy_above_that_mixture_meV_per_atom": 18}, "notes_on_the_results": {"notes": ["No lower state came from starting with parallel spins."]}, "run_times": {"relaxation_and_ground_state": ["The learned potential PET-MAD, first guess at the structure, which DFT may not use (8 atoms): 10 s on 4 vCPUs (Intel Xeon).", "r²SCAN single point, 5 runs (8 atoms): from 10 s (72 k-points, spin-polarised) to 19 s (288 k-points, spin-polarised, light settings) on 4 vCPUs (AMD EPYC), summing to 73 s.", "r²SCAN relaxation, 2 runs (8 atoms): 10 s (288 k-points, 5 steps) and 15 s (640 k-points, 4 steps) on 16 vCPUs (AMD EPYC).", "r²SCAN single point with band energies (8 atoms, 288 k-points, bands at 244 k-points): 6 s on 16 vCPUs (AMD EPYC).", "r²SCAN single point with density of states (8 atoms, 135 k-points, 1,080-point k-mesh for the density of states): 20 s on 4 vCPUs (AMD EPYC).", "r²SCAN+SOC single point with density of states (8 atoms, 135 k-points, 1,080-point k-mesh for the density of states): 25 s on 16 vCPUs (AMD EPYC).", "Together these used 22 vCPU-minutes."]}}